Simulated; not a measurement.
{"formula": "SrMgSi", "space_group": "Pnma", "property": "surface energy and band edges", "of": {"face": "(1 0 1)", "termination": "SrSi, with Sr at 0.15 Å beneath it as cut"}, "method": {"name": "r²SCAN on a slab, with HSE06 for the band edges that are marked so", "program": "dft", "known_error": "In our tests on ten faces, ionisation energies were on average 0.4 eV off in HSE06 and 0.8 in r²SCAN, and up to 1.1 and 1.7 too low (MgO), and seven faces' affinities 0.3 and 0.4 eV off on average, and up to 0.9 and 1.2; the surface energy is untested."}, "notes": ["The cut breaks 11.3 Sr–Mg (3.59 to 3.68 Å), 11.3 Sr–Si (3.25 to 3.33 Å), 7.5 Sr–Sr (3.88 Å) and 3.8 Mg–Si (2.98 Å) bonds per nm², for the two new faces together.", "The Sr–Mg and Sr–Sr pairs were taken for bonds by their distances alone. Here those atoms are at most weakly bonded to each other, so those pairs are better read as contacts.", "The slab is bare and stoichiometric. A learned potential (PET-OMat) chose its cut and starting positions, from which r²SCAN relaxed it, with its middle held. A reconstruction may have been missed.", "The remaining notes are on the crystal's structure and ground state.", "A real form can lie above another if it is made at high pressure or temperature. DFT can also misrank two forms, as r²SCAN puts rutile above anatase, and hcp Co above bcc."], "caution": "The crystal's structure or ground state is in some doubt; see the notes after the results.", "structure": {"cell": {"a": 7.82, "b": 4.597, "c": 8.476}, "sites": [["Sr", "4c", 0.0139, 0.25, 0.1843], ["Mg", "4c", 0.1427, 0.25, 0.5646], ["Si", "4c", 0.2824, 0.25, 0.8923]], "relaxed_in": "r²SCAN", "starting_structure": "a calculated one from the Materials Project", "slab": {"atoms": 36, "thickness_A": 17.2, "surface_cell": {"a": 4.6, "b": 11.53, "gamma": 90.0}}}, "values": {"surface_energy_J_per_m2": 0.73, "ionisation_energy_eV": 2.45, "electron_affinity_eV": 2.22, "ionisation_energy_hse06_eV": 2.54, "electron_affinity_hse06_eV": 2.19, "gap_at_face_eV": 0.24, "tensile_surface_stress_averaged_over_directions_N_per_m": 0.4, "outer_atoms_move_out_from_slab_middle_A": {"Si": -0.21, "Sr": 0.14}}, "ground_state": {"method": "r²SCAN", "program": "dft", "energy_above_hull_meV_per_atom": 12, "magnetic_order": "none"}, "notes_on_the_results": {"notes": ["The remaining notes are on the crystal's structure and ground state.", "The crystal lies 12 meV per atom above another structure of this formula, one built by analogy with a form of BaMgSi, in space group P4/nmm.", "In r²SCAN, a gap as narrow as this crystal's is often half the real one, or less."]}, "run_times": {"this_property": ["The learned potential PET-OMat, first guess at the structure, which DFT may not use (12 atoms): 7 s on 4 vCPUs (Intel Xeon).", "The learned potential PET-OMat, screening and relaxations of candidate slabs, 3 runs (at most 128 atoms): from 28 s (1 face) to 2.8 min (14 faces) on 16 vCPUs (Intel Xeon), summing to 3.8 min.", "r²SCAN relaxation in a fixed cell, 6 runs (cell with vacuum): from 16 s (24 atoms, 15 k-points, 5 steps) to 32 s (36 atoms, 15 k-points, 4 steps) on 16 vCPUs (AMD EPYC), summing to 2.1 min.", "r²SCAN single point, 5 runs (cell with vacuum): from 13 s (24 atoms, 21 k-points) to 39 s (36 atoms, 21 k-points) on 16 vCPUs, summing to 2.0 min.", "r²SCAN single point, 7 runs: from 11 s (12 atoms, 126 k-points) to 63 s (24 atoms, 28 k-points, cell with vacuum) on 4 vCPUs (AMD EPYC), summing to 3.1 min.", "r²SCAN single point with band energies, 3 runs (36 atoms, cell with vacuum): from 31 s (21 k-points, bands at 18 k-points) to 59 s (28 k-points, bands at 22 k-points) on 16 vCPUs (AMD EPYC), summing to 2.1 min.", "r²SCAN single point with band energies, 2 runs (12 atoms, bands at 1 k-point): 9 s (54 k-points) and 9 s (72 k-points) on 4 vCPUs (AMD EPYC).", "HSE06 single point with band energies, 2 runs (12 atoms, 54 k-points, bands at 4 k-points): 21 to 25 s each on 16 vCPUs (AMD EPYC).", "HSE06 single point, 3 runs (24 atoms, cell with vacuum): from 5.1 min (8 k-points) to 5.8 min (12 k-points) on 16 vCPUs (AMD EPYC), summing to 16 min.", "Together these used 7.4 vCPU-hours.", "These runs were for 3 cuts of its faces together."]}}